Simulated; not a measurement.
{"formula": "Ca3In2P4", "space_group": "Pnnm", "property": "surface energy and band edges", "of": {"face": "(1 0 0)", "termination": "half a plane of Ca, with In at 0.90 Å beneath it as cut"}, "method": {"name": "r²SCAN on a slab, with HSE06 for the band edges that are marked so", "program": "dft", "known_error": "In our tests on ten faces, ionisation energies were on average 0.4 eV off in HSE06 and 0.8 in r²SCAN, and up to 1.1 and 1.7 too low (MgO), and seven faces' affinities 0.3 and 0.4 eV off on average, and up to 0.9 and 1.2; the surface energy is untested."}, "notes": ["The cut leaves half of one plane on each side, and a face that ends in a whole plane can have very different values.", "The cut breaks 10.6 Ca–P (2.86 to 3.33 Å) and 3.0 In–P (2.56 Å) bonds per nm², for the two new faces together.", "The slab is bare and stoichiometric. A learned potential (PET-OMat) chose its cut and starting positions, from which r²SCAN relaxed it, with its middle held. A reconstruction may have been missed.", "The remaining notes are on the crystal's structure and ground state.", "The gap in r²SCAN is typically 20 to 30% too narrow, by our tests."], "caution": "The crystal's structure or ground state is in some doubt; see the notes after the results.", "values": {"surface_energy_J_per_m2": 0.64, "ionisation_energy_eV": 3.61, "electron_affinity_eV": 2.46, "ionisation_energy_hse06_eV": 3.76, "electron_affinity_hse06_eV": 2.28, "gap_at_face_eV": 1.15, "tensile_surface_stress_averaged_over_directions_N_per_m": 0.4, "outer_atoms_move_out_from_slab_middle_A": {"Ca": -0.28}}, "structure": {"cell": {"a": 6.523, "b": 15.802, "c": 4.188}, "sites": [["Ca", "2a", 0, 0, 0], ["Ca", "4g", 0.2711, 0.1953, 0], ["In", "4g", 0.1374, 0.4116, 0], ["P", "4g", 0.2363, 0.8283, 0], ["P", "4g", 0.2528, 0.569, 0]], "relaxed_in": "r²SCAN", "starting_structure": "a calculated one from the Alexandria database", "slab": {"atoms": 108, "thickness_A": 19.6, "surface_cell": {"a": 8.38, "b": 15.8, "gamma": 90.0}}}, "ground_state": {"method": "r²SCAN", "program": "dft", "energy_above_hull_meV_per_atom": 0, "magnetic_order": "none"}, "notes_on_the_results": {"notes": ["The remaining notes are on the crystal's structure and ground state.", "Learned potentials relaxed some other structures of this formula and put them higher, and DFT didn't calculate them, so one may still be lower."]}, "run_times": {"this_property": ["The learned potential PET-OMat, first guess at the structure, which DFT may not use (18 atoms): 9 s on 4 vCPUs (Intel Xeon).", "The learned potential PET-OMat, screening and relaxations of candidate slabs, 4 runs: from 26 s (at most 128 atoms, 1 face) to 5.7 min (at most 128 atoms, 13 faces) on 16 vCPUs, summing to 11 min.", "r²SCAN relaxation in a fixed cell, 5 runs (cell with vacuum): from 23 s (36 atoms, 4 k-points, 4 steps) to 75 s (108 atoms, 4 k-points, 4 steps) on 16 vCPUs (AMD EPYC), summing to 3.3 min.", "r²SCAN relaxation in a fixed cell (18 atoms, 12 k-points, cell with vacuum, 4 steps): 38 s on 4 vCPUs (Intel Xeon).", "r²SCAN single point, 6 runs (cell with vacuum): from 17 s (72 atoms, 2 k-points) to 56 s (108 atoms, 6 k-points) on 16 vCPUs (AMD EPYC), summing to 3.2 min.", "r²SCAN single point, 6 runs: from 15 s (18 atoms, 6 k-points, cell with vacuum) to 51 s (36 atoms, 24 k-points) on 4 vCPUs, summing to 2.6 min.", "r²SCAN single point with band energies, 3 runs (cell with vacuum): from 59 s (36 atoms, 20 k-points, bands at 26 k-points) to 2.6 min (108 atoms, 6 k-points, bands at 14 k-points) on 16 vCPUs (AMD EPYC), summing to 4.7 min.", "r²SCAN single point with band energies, 2 runs (18 atoms, bands at 1 k-point): 14 s (18 k-points) and 19 s (32 k-points) on 4 vCPUs (Intel Xeon).", "HSE06 single point with band energies (18 atoms, 32 k-points, bands at 1 k-point): 22 s on 32 vCPUs (AMD EPYC).", "HSE06 single point, 3 runs (cell with vacuum): from 20 s (18 atoms, 6 k-points) to 1.8 min (72 atoms, 2 k-points) on 16 vCPUs (AMD EPYC), summing to 2.8 min.", "Together these used 7.2 vCPU-hours.", "These runs were for 3 cuts of its faces together."]}}